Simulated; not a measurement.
{"series": "AlH3(N(CH3)3)* → AlH3* + N(CH3)3* on RhAl(110)", "what_changes": "the layer that covers the face", "about": "These values are gathered from the members' own records, and the series may have further members that aren't given here. A pair of members is compared in the methods that have both. The methods disagree on it if two put it in opposite orders, each by more than any stated margin, and it's otherwise too close to tell if one is within that margin. Signs are counted likewise. A percentage is null where the mean size is within the margin. Agreement between methods doesn't show that they're right.", "quantities": [{"quantity": "the top above the free molecule, in eV", "methods_and_checks": ["Plane-wave PAW DFT. rev-vdW-DF2 made the structures and vibrations, from starts that learned potentials proposed, and r²SCAN+rVV10, optB88-vdW and RPBE are single points on those structures. optB88-vdW is close kin to rev-vdW-DF2, so their agreement shows little. RPBE has no dispersion, so it binds large fragments too weakly, to the slab and to each other. A star marks what is adsorbed. Energies are electronic, with no zero-point energy unless they say so. PET-MAD ran with D3 dispersion. A covered cell keeps its whole layer, and no barrier to getting through that is counted. Against 15 barriers of small molecules on Ru, Rh, Ir and NiAl, derived from measurements (three are those of functionals that match molecular beams, one of them RPBE), the mean absolute error was 0.41 eV (46% of the mean size) in rev-vdW-DF2, 0.50 (55%) in r²SCAN+rVV10, 0.35 (39%) in optB88-vdW and 0.16 (18%) in RPBE. On average rev-vdW-DF2 put the 7 from the gas 0.56 eV (77%) too low, the 5 splittings on the surface 0.29 eV (31%) too low and the 3 recombinations 0.28 eV (22%) too high. In rev-vdW-DF2, 29 differences between them of over 0.2 eV (0.87 on average) were 58% off, and 86% had the right sign. So rev-vdW-DF2 missed our pass mark (0.2 eV and 25%, with differences under 50% off and 85% right in sign). RPBE met it. Trends between faces are barely tested. No measured case had a halogen, a precursor or a large ligand, or was on Mo or a silicide. That check is of clean faces. Among spectators only two values were checked, water's binding among O on Ru and CO's barrier to burning among O on Rh (with 0.44 of a layer, against the measured 0.5), and the mean absolute error was 0.18 eV (20% of the mean size) in rev-vdW-DF2, 0.33 (37%) in r²SCAN+rVV10, 0.18 (21%) in optB88-vdW and 0.27 (30%) in RPBE. These are too few for a pass."], "members": [{"member": "none", "rev-vdW-DF2": -2.28, "r²SCAN+rVV10": -2.64, "optB88-vdW": -2.14, "RPBE": -1.43}, {"member": "CH2CHCH2*, 3 in the cell, or 3.0 a nm²", "note": "On the lowest proposed path DFT couldn't converge this step's saddle, so the barrier is only an estimate, which may be too high or too low. Its own record lists doubts.", "rev-vdW-DF2": -1.62, "r²SCAN+rVV10": -1.94, "optB88-vdW": -1.53, "RPBE": -0.81}, {"member": "PF3*, 3 in the cell, or 3.0 a nm²", "note": "On the lowest proposed path DFT found no saddle, and its products relaxed straight back to the reactants. The path may rise further, so the barrier is a lower bound for it. Its own record lists doubts.", "r²SCAN+rVV10": -2.07, "optB88-vdW": -1.63, "RPBE": -1.02}, {"member": "Cl*, 6 in the cell, or 5.9 a nm²", "note": "On the lowest proposed path DFT couldn't converge this step's saddle, so the barrier is only an estimate, which may be too high or too low. Its own record lists doubts.", "r²SCAN+rVV10": -1.97, "optB88-vdW": -1.68, "RPBE": -0.47}, {"member": "Al*, 16 in the cell, or 15.8 a nm²", "note": "Its own record lists doubts.", "rev-vdW-DF2": -0.48, "r²SCAN+rVV10": -0.35, "optB88-vdW": -0.62, "RPBE": 0.09}, {"member": "Rh*, 16 in the cell, or 15.8 a nm²", "note": "On the lowest proposed path DFT couldn't converge this step's saddle, so the barrier is only an estimate, which may be too high or too low. Its own record lists doubts.", "rev-vdW-DF2": -1.93, "r²SCAN+rVV10": -2.39, "optB88-vdW": -1.81, "RPBE": -0.57}]}]}